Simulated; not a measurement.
{"formula": "Pt4SnGe", "space_group": "C2/c", "property": "optical response and colour of a metal", "method": {"name": "r²SCAN", "program": "dft", "known_error": "In our tests on 21 metals, its reflectance near 633 nm missed the measured one by 4 percentage points in the median, but by 19 to 28 in copper, TiN and AuAl₂, and in an earlier test by 38 in VN."}, "notes": ["The spectrum is that of independent particles, without local fields or spin–orbit coupling. The free electrons' damping isn't calculated, but taken as 0.1 eV. The transitions between bands are smeared by 0.1 eV, and their lifetimes, which would smooth peaks and dips, are left out.", "A reflectance is a flat surface's at normal incidence, and the colour is that of its mirror reflection in daylight. They and ε are means over polarisations. The film is free-standing and has that mean ε, and the sunlight is AM1.5G. The sphere is far smaller than the wavelength, and a value for a range is a mean over photon energy.", "The lowest plasmon is taken as the first energy at which ε₁ rises through zero with an ε₂ under 2, or under 5 if that zero is sharp. The strongest peak of energy loss can lie far higher. Over 8 eV ε₁ often grazes zero, so the plasmon can be many eV wide, and another zero could have counted. Its energy hasn't been tested against measurement."], "values": {"unscreened_plasma_energy_of_free_electrons_eV": 5.32, "least_unscreened_plasma_energy_over_polarisations_eV": 4.72, "polarisation_of_plasmon_and_onset": "in the direction in which the crystal conducts best", "lowest_plasmon_eV": 17.31, "interband_onset_eV": null, "reflectance_percent": {"450 nm": 53, "550 nm": 57, "633 nm": 58, "650 nm": 59}, "permittivity_at_633_nm": {"ε1": -4.1, "ε2": 21}, "interband_ε2": {"0.5 eV": 52, "0.75 eV": 42, "1 eV": 35, "1.25 eV": 30, "1.5 eV": 28, "2 eV": 20, "3 eV": 12, "5 eV": 8.2}, "plasmonic_quality_−ε1/ε2_at_633_nm": 0.2, "colour_CIELAB": {"L*": 80, "a*": -1, "b*": 4, "C*": 4}, "sunlight_absorbed_by_an_opaque_piece_percent": 37, "daylight_through_a_10_nm_film_percent": 22, "width_of_hyperbolic_range_eV": 0.0, "absorption_of_a_small_sphere_in_water_um2_per_um3": {"400 to 700 nm": 16, "700 to 1350 nm": 4.8}, "mean_interband_ε2_from_800_to_2500_nm": 36}, "structure": {"cell": {"a": 14.437, "b": 4.166, "c": 7.096, "beta": 99.24}, "sites": [["Pt", "8f", 0.0787, 0.2046, 0.9407], ["Pt", "8f", 0.1911, 0.2634, 0.6466], ["Sn", "4e", 0, 0.2979, 0.25], ["Ge", "4c", 0.25, 0.25, 0]], "relaxed_in": "r²SCAN", "starting_structure": "a calculated one from the Alexandria database"}, "ground_state": {"method": "r²SCAN", "program": "dft", "energy_above_hull_meV_per_atom": 89, "magnetic_order": "none"}, "notes_on_the_results": {"notes": ["The free electrons' plasma energy is 5.32 eV (5.7 at 27° from c, 5.5 along b and 4.7 at 18° from a). The plasmon is given for light polarised in the direction in which the crystal conducts best. That polarisation's ε₁ first rises through zero at 10.69 eV, but with an ε₂ of 2.6 that is too damped to count as a plasmon. With such a loss a zero counts only if its width is under a fifth of its energy, and this one's width is 9.42 eV. The lowest zero that is sharp, or has little loss, is the plasmon at 17.31 eV.", "For light polarised in the direction in which the crystal conducts best, the ε₂ of the transitions between bands is already over 1 at 0.3 eV, the lowest energy that is looked at, so no onset is given. A clear window, in which it stays under 1 just above the plasmon, is looked for only where the plasmon lies under 5 eV.", "At 633 nm, depending on the polarisation, the reflectance runs from 57 to 60%, a contrast of 4 points by the unrounded values.", "The absorption of a small sphere of it in water has no strong, clear peak between 0.5 and 5 eV, but rises to 60 μm² per μm³ by 5 eV. The sphere's plasmon needs ε₁ near −3.5 and a small ε₂.", "From 2.99 eV to 3.27 eV, ε₁ is negative for one polarisation and positive for another, and that is the widest of several such stretches. But to count as hyperbolic it has to be larger in size than ε₂ in both, and no such range is 0.05 eV wide. Within that stretch it comes nearest at 3.12 eV, where ε is −4.3 + 11i nearly perpendicular to the bc plane and 0.48 + 13i along b."]}, "run_times": {"this_property": ["r²SCAN single point with independent-particle optics (12 atoms, 288 k-points, 144-point k-mesh for the optics, 204 bands, k·p interpolation between the k-points): 1.8 min on 16 vCPUs (Intel Xeon)."]}}